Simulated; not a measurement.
{"formula": "MgHgS2", "space_group": "Pna2_1", "property": "band gap under pressure", "method": {"name": "r²SCAN, from cells of slightly less and more volume with the shape and atoms relaxed, at 0 K", "program": "dft", "known_error": "In our tests of r²SCAN on nine mostly stiff crystals without moments, the gap's dE/d ln V was on average 1.0 eV from the measured one and its dE/dP 7 meV per GPa, though a soft crystal's error per GPa can be many times that."}, "notes": ["The slopes leave out spin–orbit coupling, which can change them.", "The remaining notes are on the crystal's structure and ground state.", "The gap in r²SCAN is typically 20 to 30% too narrow, by our tests."], "structure": {"cell": {"a": 7.107, "b": 8.167, "c": 6.687}, "sites": [["Mg", "4a", 0.0837, 0.1247, 0], ["Hg", "4a", 0.0874, 0.624, 0.0017], ["S", "4a", 0.0745, 0.1175, 0.3661], ["S", "4a", 0.0894, 0.6334, 0.3859]], "relaxed_in": "r²SCAN", "starting_structure": "a calculated one from the Alexandria database"}, "values": {"gap_slope_with_pressure_meV_per_GPa": 50.4, "gap_slope_with_log_volume_eV": -2.96, "least_direct_gap_slope_with_log_volume_eV": -2.96, "hydrostatic_bulk_modulus_GPa": 58.8}, "ground_state": {"method": "r²SCAN", "program": "dft", "energy_above_hull_meV_per_atom": 35, "band_gap_eV": 1.8, "band_gap_with_spin_orbit_eV": 1.78, "magnetic_order": "none"}, "notes_on_the_results": {"notes": ["With 2% less and more volume (steps of 0.02 in ln V), and the shape and atoms relaxed, the pressure changes by +1.23 and −1.13 GPa, which is a bulk modulus of 58.8 GPa. Each 1% of volume changes a by 0.33%, b by 0.37% and c by 0.30%.", "The r²SCAN gap changes by +60 meV when squeezed and by −59 meV when stretched, so dE/d ln V is −2.96 eV and dE/dP is 50.4 meV per GPa.", "The gap stays direct, so the least direct gap has nearly the same slope."]}, "run_times": {"this_property": ["r²SCAN relaxation in a fixed cell, 6 runs (16 atoms, 96 k-points): from 14 s (2 steps) to 26 s (5 steps) on 16 vCPUs (AMD EPYC), summing to 1.9 min.", "r²SCAN single point with band energies (16 atoms, 36 k-points, bands at 30 k-points): 28 s on 4 vCPUs (AMD EPYC).", "r²SCAN single point with band energies, 2 runs (16 atoms, 36 k-points, bands at 30 k-points): 9 to 11 s each on 16 vCPUs (AMD EPYC).", "Together these used 38 vCPU-minutes."]}}